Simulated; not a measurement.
{"formula": "Sr2PrCu2GaO7", "space_group": "Ima2", "property": "surface energy and band edges", "of": {"face": "(3 1 0)", "terminations": ["Ga, with O at 0.24 Å beneath it as cut", "Cu, with Cu at 0.18 Å and Sr at 0.94 Å beneath it as cut"]}, "method": {"name": "r²SCAN on a slab", "program": "our DFT code", "known_error": "Magnets with a gap are untested, and on ten faces of other crystals ionisation energies were on average 0.8 eV too low in r²SCAN and 0.4 eV off in HSE06, and up to 1.7 and 1.1 too low."}, "notes": ["The slab was started in the crystal's magnetic order, and no other was tried at the face.", "The band edges given are the crystal's own.", "The surface stress is rough: in our test on one face of a metal, it went from 0.8 to 1.9 N/m with the mesh and the thickness.", "The moments are sizes, for each element's outermost atoms, however deep those lie. Each is within a sphere whose radius is about 0.4 of its atom's shortest bond, so a change in that bond at the face changes the value by that alone.", "The slab's two sides differ, so its energy and stress are their means, and any pair of numbers is in the order of the terminations.", "The slab's atoms weren't shaken in DFT, so any distortion that orders the orbitals at the face may have been missed. In our tests with a U on six faces whose ions have a choice of orbitals, shaking lowered two surface energies, by 12 and 23%.", "The band edges leave out the 4f levels of Pr, which may really lie in the gap and set the ionisation energy or the affinity.", "The slab is bare and stoichiometric. A learned potential (PET-OMat) chose its cut and starting positions, from which r²SCAN relaxed it, with its middle held. A reconstruction may have been missed.", "The remaining notes are on the crystal's structure and ground state.", "Pr is calculated as trivalent, with its 4f electrons held in the core, so their moment and levels are left out. Its PAW file is pslibrary's, regenerated with an added f projector that was set by agreement with VASP.", "Pr's filled 4f level can really lie above the anions' bands, and narrow the gap greatly.", "r²SCAN can choose the wrong magnetic order, or give one to a crystal that really has none."], "caution": "Some of these results are doubtful; see the notes after them.", "values": {"mean_surface_energy_J_per_m2": 1.21, "ionisation_energy_eV": [4.24, 4.65], "electron_affinity_eV": [3.82, 4.23], "work_function_eV": [3.88, 4.29], "mean_tensile_surface_stress_averaged_over_directions_N_per_m": 0.1, "outer_atoms_move_out_from_slab_middle_A": [{"Ga": -0.22}, {"Cu": -0.74}], "moment_within_spheres_of_topmost_atoms_μB": [{"Cu": 0.0}, {"Cu": 0.06}], "their_moment_within_spheres_in_the_crystal_μB": [{"Cu": 0.51}, {"Cu": 0.51}]}, "structure": {"cell": {"a": 23.065, "b": 5.551, "c": 5.438}, "sites": [["Sr", "8c", 0.1528, 0.0178, 0], ["Pr", "4a", 0, 0, 0.0035], ["Cu", "8c", 0.0768, 0.5011, 0.0039], ["Ga", "4b", 0.25, 0.5707, 0.9645], ["O", "4b", 0.25, 0.6247, 0.6198], ["O", "8c", 0.0671, 0.2481, 0.2525], ["O", "8c", 0.0696, 0.7503, 0.7545], ["O", "8c", 0.1774, 0.0468, 0.5282]], "relaxed_in": "r²SCAN", "starting_structure": "a calculated one from the Materials Project", "slab": {"atoms": 130, "thickness_A": 22.5, "surface_cell": {"a": 5.44, "b": 14.48, "gamma": 79.2}}}, "ground_state": {"method": "r²SCAN", "program": "our DFT code", "energy_above_hull_meV_per_atom": 0, "magnetic_order_without_4f_moments": "antiferromagnetic"}, "notes_on_the_results": {"notes": ["Relaxing forms new Cu–O bonds of 1.79 Å in place of severed ones.", "It moves O atoms by up to 1.9 Å, so the values are of a face that has rearranged, and may no longer end as it was cut.", "The slab has no gap. That may be because its faces have states of their own or charge passes between them, but also because its d or f electrons have filled other orbitals than in the crystal, so all its values are doubtful.", "A calculation of the band edges in HSE06 failed.", "The cut breaks 9.1 Sr–O (2.47 to 2.79 Å), 6.5 Cu–O (1.96 to 2.34 Å), 5.2 Pr–O (2.48 to 2.52 Å) and 1.3 Ga–O (1.83 Å) bonds per nm², besides 2.6 Sr–O (3.19 Å) contacts, for the two new faces together.", "Another cut of this face gives 1.24 J/m², as the mean of its two sides.", "The remaining notes are on the crystal's structure and ground state.", "Without a U, the gap in r²SCAN of a compound with moments on an open d shell can be several times too narrow."]}, "run_times": {"this_property": ["The learned potential PET-OMat, first guess at the structure, which DFT may not use (26 atoms): 11 s on 4 vCPUs (Intel Xeon).", "The learned potential PET-OMat, screening and relaxations of candidate slabs, 6 runs: from 57 s (at most 96 atoms, 1 face) to 5.1 min (at most 200 atoms, 6 faces) on 16 vCPUs, summing to 14 min.", "Our DFT code, r²SCAN single point, 26 runs (spin-polarised): from 59 s (26 atoms, 104 k-points) to 20 min (104 atoms, 28 k-points, cell with vacuum) on 16 vCPUs, summing to 2.6 h.", "Our DFT code, r²SCAN single point, 7 runs (spin-polarised, cell with vacuum): from 11 min (130 atoms, 40 k-points) to 24 min (156 atoms, 28 k-points) on 32 vCPUs, summing to 2.0 h.", "Our DFT code, r²SCAN relaxation in a fixed cell, 6 runs (spin-polarised, cell with vacuum): from 3.6 min (78 atoms, 10 k-points, 7 steps) to 9.5 min (104 atoms, 15 k-points, 6 steps) on 16 vCPUs (AMD EPYC), summing to 35 min.", "Our DFT code, r²SCAN relaxation in a fixed cell, 3 runs (spin-polarised, cell with vacuum): from 7.5 min (130 atoms, 21 k-points, 6 steps) to 21 min (156 atoms, 15 k-points, 7 steps) on 32 vCPUs, summing to 46 min.", "Our DFT code, HSE06 single point with band energies (26 atoms, 25 k-points, bands at 5 k-points, spin-polarised): 28 min on 16 vCPUs (AMD EPYC).", "Our DFT code, r²SCAN single point with band energies (26 atoms, 25 k-points, bands at 1 k-point, spin-polarised): 89 s on 4 vCPUs (AMD EPYC).", "Our DFT code, r²SCAN single point with band energies (26 atoms, 64 k-points, bands at 1 k-point, spin-polarised): 24 s on 16 vCPUs (AMD EPYC).", "Our DFT code, HSE06 single point, with its SCF unconverged, 2 runs (spin-polarised, cell with vacuum): 21 min (78 atoms, 8 k-points) and 62 min (104 atoms, 6 k-points) on 32 vCPUs.", "Our DFT code, HSE06 single point (104 atoms, 6 k-points, spin-polarised, cell with vacuum): 6.0 h on 32 vCPUs (Intel Xeon).", "Our DFT code, HSE06 single point, unfinished, 2 runs (78 atoms, 8 k-points, spin-polarised, cell with vacuum): 5.0 h each on 32 vCPUs (AMD EPYC).", "Together these used 708 vCPU-hours.", "These runs were for 7 cuts of its faces together."]}}